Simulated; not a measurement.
{"formula": "Ti6CON", "space_group": "P4_2nm", "property": "plasma frequency and Fermi velocity", "method": {"name": "r²SCAN", "program": "The DFT code and BoltzTraP2 26.3.1", "known_error": "In our tests on 28 metals, its plasma frequencies missed the measured ones by 13% in the median and were mostly too high, most of all in the magnets Fe and FeSn, at 1.7 and 2.6 times the measured."}, "notes": ["BoltzTraP2 interpolated the bands from 105 irreducible k-points. The sums over the Fermi surface are at 300 K, without spin–orbit coupling. The plasma frequency is Drude's, unscreened. All electrons are taken to have one mean free path λ, which isn't calculated. Correlations that make electrons heavier are left out."], "structure": {"cell": {"a": 4.961, "c": 9.137}, "sites": [["Ti", "4c", 0.2014, 0.2014, 0], ["Ti", "4c", 0.2051, 0.2051, 0.3296], ["Ti", "4c", 0.2053, 0.2053, 0.6613], ["C", "2a", 0, 0, 0.8294], ["O", "2a", 0, 0, 0.496], ["N", "2a", 0, 0, 0.1655]], "relaxed_in": "r²SCAN", "starting_structure": "a calculated one from the Alexandria database"}, "values": {"plasma_frequency_eV": 2.99, "rms_fermi_velocity_1e5_m_per_s": 3.01, "resistivity_times_mean_free_path_1e-16_ohm_m2": 17.3, "lowest_plasma_frequency_eV": 2.44, "highest_plasma_frequency_eV": 3.87, "resistivity_times_mean_free_path_along_best_axis_1e-16_ohm_m2": 10.6, "resistivity_times_mean_free_path_along_worst_axis_1e-16_ohm_m2": 25.3}, "ground_state": {"method": "r²SCAN", "program": "dft", "energy_above_hull_meV_per_atom": 8, "magnetic_order": "none"}, "notes_on_the_results": {"notes": ["The plasma frequency is 2.44 eV in the ab plane and 3.87 along c, with a root mean square of 2.99. On their own k-mesh, these sums have 0.47 states per eV and atom at the Fermi level.", "The resistivity times λ is 25.3 × 10⁻¹⁶ Ω m² in the ab plane and 10.6 along c, with a harmonic mean of 17.3."]}, "run_times": {"this_property": ["r²SCAN single point with band energies, 3 runs (18 atoms, 192 k-points): from 6 s (bands at 50 k-points) to 64 s (bands at 320 k-points) on 16 vCPUs, summing to 2.2 min.", "BoltzTraP2, band interpolation and Boltzmann transport, 2 runs (18 atoms, 11 bands): 3 s (50 irreducible k-points) and 3 s (105 irreducible k-points) on 4 vCPUs (AMD EPYC).", "Together these used 35 vCPU-minutes."]}}